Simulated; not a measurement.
{"formula": "BaSc2Si3O10", "space_group": "P2_1/m", "property": "point defect", "of": {"defect": "Sm on Sc's site"}, "method": {"name": "r²SCAN supercell at one k-point, searched from several starting structures in PBEsol, corrected for its size, and set against HSE06's band edges, with the 4f electrons of Sm held in the core, as many as Sm³⁺ has", "program": "VASP 6.6.1, with our DFT code for the band edges and the permittivity, and pydefect 0.10.1 for the correction", "known_error": "This sort of defect wasn't checked systematically, but donors' levels deeper than 0.1 eV were 0.4 eV from measured ones on average, and anion vacancies' 0.6 eV; any level at which the 4f shell of Sm gains or loses an electron is missing, and so is any charge that needs one; formation energies were 0.5 eV off for Schottky and Frenkel pairs, nearly all in halides, and a like calculation of neutral oxygen vacancies was 0.8 eV off."}, "notes": ["Charges from +2 to −2 were calculated, in a supercell of 96 atoms whose images lie 9.6 Å apart. There, at one mean-value k-point, away from Γ, VASP relaxed 17 defect structures with PBEsol, and then, with r²SCAN, the best at each charge that the defect held. A relaxation stops, often at its first step in the second functional, once it is predicted to gain under 4 meV more in the first or 8 meV in the second, and that gain is counted. One that runs out of steps may have up to 50 meV left. The size correction (after Kumagai and Oba) uses a static permittivity of 9.6 to 10.5 by axis.", "The 4f electrons of Sm are held in the core, so any band edge, level or trapping that they would bring is left out.", "O₂ is taken as no richer than at 1000 K and 1 bar, and all else is at 0 K.", "An electron that might trap itself beside it wasn't sought. Only the nearest neighbours are listed, so longer bonds may be left out. HSE06 often makes so wide a gap too narrow, by a few tenths of an eV or, in the widest, by over 2 eV, so levels may lie further from one edge or both than is given, and one just inside the true gap may be missed. The edges' error also passes into the formation energies of charged states, and of those with a shallow or localised carrier.", "The remaining notes are on the crystal's structure and ground state.", "The gap in r²SCAN is typically 20 to 30% too narrow, by our tests."], "caution": "Some of these results are doubtful; see the notes after them.", "structure": {"cell": {"a": 5.281, "b": 11.948, "c": 6.602, "beta": 107.19}, "sites": [["Ba", "2e", 0.2396, 0.25, 0.4758], ["Sc", "4f", 0.1518, 0.6018, 0.1777], ["Si", "2e", 0.427, 0.25, 0.0121], ["Si", "4f", 0.3028, 0.5537, 0.7104], ["O", "2e", 0.1238, 0.25, 0.8614], ["O", "2e", 0.6539, 0.25, 0.8928], ["O", "4f", 0.102, 0.5424, 0.8577], ["O", "4f", 0.1482, 0.6116, 0.4865], ["O", "4f", 0.4566, 0.0608, 0.6989], ["O", "4f", 0.4587, 0.1424, 0.1686]], "relaxed_in": "r²SCAN", "starting_structure": "a measured one from the Crystallography Open Database"}, "values": {"host_band_gap_eV": 6.84, "stable_charges": [0], "transition_levels": [], "formation_energy_with_fermi_level_at_valence_band_top_eV": {"0": 0.2}, "formation_energy_with_fermi_level_in_mid_gap_eV": 0.2, "growth_for_these_energies": {"favours_the_defect": "most", "chemical_potentials_from_elements_at_0_K_eV": {"Sm": -8.24, "Sc": -8.2}, "in_equilibrium_with": ["solid BaSiO₃ from the Materials Project", "solid Sm₂Si₂O₇ from the Materials Project"]}}, "ground_state": {"method": "r²SCAN", "program": "our DFT code", "energy_above_hull_meV_per_atom": 0, "magnetic_order": "none"}, "notes_on_the_results": {"notes": ["Aligned by the mean electrostatic potential, HSE06's valence-band top lies 0.78 eV below r²SCAN's, and its conduction-band bottom 0.59 eV above r²SCAN's, whose gap is 5.46 eV with the supercell's settings. Unless it is said below, a deep level stays put while those edges move, so its depth changes by that edge's shift.", "At a charge of 0, it has 6 O at 2.23 to 2.38 Å, where Sc had 6 O at 2.05 to 2.26 Å. At a charge of +1 the defect has the localised hole. It is shared by two O, which close from 2.71 to 2.39 Å and hold 58% and 28% of its orbital.", "The following capture's numbers are only for information, and aren't settled, since the energy of one of its two charges isn't. At a charge of +1 the defect can capture an electron from the conduction-band bottom, which frees 5.81 eV. The atoms then move, by 2.7 amu^½ Å in mass-weighted distance, and give 1.38 eV to phonons, so the emission peaks at 4.44 eV. Of that relaxation, 0.36 eV is the correction for the cell's size, mostly for the ions' polarisation beyond it. The motion and its forces are only those within the cell. By the forces that set off that motion, the phonons' mean energy is 72 meV, and so the Huang–Rhys factor is 19. That makes the band 0.74 eV wide at half its height in the cold, and 0.79 eV at 300 K. The two states' parabolas cross 3.6 eV up, which is the classical barrier to capture without light. Any error in HSE06's gap passes into these energies.", "A hole traps itself beside it by 1.02 eV, and in the perfect crystal by 0.95 eV, so the defect hardly binds it, and the energy and levels at a charge of +1 aren't counted.", "These numbers aren't settled, and are only for information. With the Fermi level at the valence-band top, the formation energy came out at 0.30 eV at a charge of +2 and −0.83 eV at +1. A localised carrier's energy is from an orbital of the distorted cell without it, and moves with its band edge from r²SCAN to HSE06. Counted from the valence-band top, the runs put the level (+1/0) at 1.02 eV."]}, "run_times": {"this_property": ["Our DFT code, r²SCAN single point (32 atoms, 24 k-points): 22 s on 4 vCPUs (AMD EPYC).", "Our DFT code, HSE06 single point with band energies (32 atoms, 12 k-points, bands at 3 k-points): 1.8 min on 16 vCPUs (AMD EPYC).", "Our DFT code, r²SCAN single point with band energies (32 atoms, 48 k-points, bands at 4 k-points): 25 s on 16 vCPUs (AMD EPYC).", "Our DFT code, r²SCAN DFPT Γ-point phonons, permittivity and Born charges with their ground state (32 atoms, 24 k-points, further k-points of its own for the field's response): 81 s on 16 vCPUs (AMD EPYC).", "pydefect, finite-size charge corrections, 21 runs: 2 to 6 s each on 4 vCPUs (Intel Xeon), summing to 59 s.", "Its runs, timed or not, include those on the perfect crystal, and any on an element, but not those behind its hull of competing phases."]}}